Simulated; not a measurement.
{"formula": "Na2MnPa2Se6", "space_group": "C2/m", "property": "orbital make-up of the electronic states", "method": {"name": "r²SCAN+rVV10, with Löwdin's projections of the states", "program": "our DFT code", "known_error": "In our tests on 61 crystals, our DFT code and VASP agreed within 0.05 eV on a centre and 1 point on a share nine times in ten, but another choice of orbitals often changes a share by 10 to 60% of itself, and typically moves a centre by 0.1 eV, or by 0.3 for an early metal's d and 0.7 for a metal's p."}, "notes": ["Our DFT code projects the states on free atoms' orbitals, made orthogonal by Löwdin's method, and our own script averages over energy, so counts and shares are approximate.", "A shell's centre is the mean energy of the middle 80% of its filled states, over all its element's atoms, and its marks are the means around their 10% and 90% points. Its count includes its share of the bonds, so a formally empty shell has one too.", "Energies are from the valence-band top, and states are counted down to −12 eV, or −17 for Pa 6d and Se 4p. A shell may have gaps between its marks, so its centre is a mean and needn't be a level. Weight in a distant band can pull a mark far out, and the centre too.", "In reality the 5f states of Pa are much changed by spin–orbit coupling and by correlation, which are left out, so their figures are only a rough guide.", "The shares of the highest filled and the lowest empty state are means over any states that are degenerate with them. Those within 0.3 eV can differ, since a flatter band nearby can outweigh that state.", "The rest of the states lies in shells that aren't named, such as most elements' outer s, or in no orbital, as between the atoms. Most metals' empty p shells aren't projected on, so their neighbours' counts and shares take in part of that weight.", "The d shell of Pa is wide enough to take in part of the neighbours' states, so its weight in the filled states can be too high.", "These states are calculated without spin–orbit coupling, which would split Se 4p.", "The remaining notes are on the crystal's structure and ground state.", "Few compounds of Pa have been made, so a missing competing phase is likelier than usual.", "A partly filled 5f shell has several states in r²SCAN, and a calculation can end in one that is up to 0.1 eV per atom above the lowest, with another gap and another ranking of the magnetic orders.", "r²SCAN puts the filled 5f levels of protactinium too high and the empty ones too low, so the real gap may be much wider than r²SCAN's.", "With spin–orbit coupling a gap in r²SCAN+rVV10 is usually too narrow, so it needn't be nearer the real one than the gap without.", "r²SCAN+rVV10 can choose the wrong magnetic order, or give one to a crystal that really has none."], "caution": "The crystal's structure or ground state is in some doubt; see the notes after the results.", "values": {"filled_shells": {"Mn 3d": {"electrons_per_atom": 5.3, "centre_eV": -3.9, "lower_mark_eV": -4.6, "upper_mark_eV": -2.1}, "Pa 6d": {"electrons_per_atom": 2.4, "centre_eV": null, "lower_mark_eV": null, "upper_mark_eV": -2.6}, "Pa 5f": {"electrons_per_atom": 1.8, "centre_eV": -1.06, "lower_mark_eV": -3.1, "upper_mark_eV": 0.0}, "Se 4p": {"electrons_per_atom": 4.7, "centre_eV": -3.17, "lower_mark_eV": -4.6, "upper_mark_eV": -2.0}}, "shares_within_0.3_eV_of_the_valence_band_top_percent": {"Pa 5f": 98, "Pa 6d": 1, "Se 4p": 1}, "shares_within_0.3_eV_of_the_conduction_band_bottom_percent": {"Pa 5f": 64, "Pa 6d": 22, "Se 4p": 4, "Mn 3d": 4, "the rest": 6}, "shares_of_the_highest_filled_state_percent": {"Pa 5f": 98, "Se 4p": 1}, "shares_of_the_lowest_empty_state_percent": {"Pa 5f": 48, "Pa 6d": 36, "Se 4p": 4, "Mn 3d": 1, "the rest": 11}}, "structure": {"cell": {"a": 7.072, "b": 12.284, "c": 7.259, "beta": 108.75}, "sites": [["Na", "4g", 0, 0.1676, 0], ["Mn", "2c", 0, 0, 0.5], ["Pa", "4h", 0, 0.3343, 0.5], ["Se", "4i", 0.2432, 0, 0.2735], ["Se", "8j", 0.24, 0.1645, 0.7302]], "relaxed_in": "r²SCAN+rVV10", "starting_structure": "a calculated one from the Alexandria database"}, "ground_state": {"method": "r²SCAN+rVV10", "program": "our DFT code", "energy_above_hull_meV_per_atom": 54, "magnetic_order": "antiferromagnetic"}, "notes_on_the_results": {"notes": ["Part of Pa 6d lies far down, among the s bands, which pull its lower mark down to −13.3 eV, and can pull its centre too, which comes out at −4.96 eV, so neither is given as a value.", "The remaining notes are on the crystal's structure and ground state.", "The ground state's moments on protactinium are the spins alone, without the orbital moments that spin–orbit coupling brings. The real moments on protactinium, and their order, may be quite different, or they may vanish.", "The ground state's band edges weren't searched for again with spin–orbit coupling, so its gap with that may be too wide."]}, "run_times": {"this_property": ["Our DFT code, r²SCAN+rVV10 single point with density of states (22 atoms, 75 k-points, 320-point k-mesh for the density of states, spin-polarised): 6.8 min on 16 vCPUs (AMD EPYC)."]}}